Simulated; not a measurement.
{"formula": "AgCuCdSiTe4", "space_group": "I-4", "property": "electronic permittivity and Born charges", "method": {"name": "HSE06 perturbation theory, with the ions held, on the structure from r²SCAN+rVV10", "program": "dft", "known_error": "In our tests of HSE06 on 19 crystals without moments, the electronic permittivity was typically 2% from the measured one, and at worst 35% too low."}, "notes": ["Those differ slightly, which adds to the error of any difference between the runs, and can by itself fail a check.", "The structure's stability wasn't tested in HSE06.", "The values leave out spin–orbit coupling.", "The remaining notes are on the crystal's structure and ground state.", "r²SCAN+rVV10 puts Cu's and Ag's filled d levels too high, so such a compound's gap is typically 0.6 to 1.1 eV too narrow, and can close.", "With spin–orbit coupling a gap in r²SCAN+rVV10 is usually too narrow, so it needn't be nearer the real one than the gap without."], "caution": "Some of these results are doubtful; see the notes after them.", "values": {"electronic_permittivity": null, "refractive_index": null, "principal_refractive_indices": null, "birefringence": null, "reflectance_below_the_gap": null, "electronic_polarisability_Å3_per_formula_unit": null, "electronic_permittivity_tensor": null, "born_charges_e": null}, "structure": {"cell": {"a": 6.231, "c": 12.021}, "sites": [["Ag", "2a", 0, 0, 0], ["Cu", "2b", 0, 0, 0.5], ["Cd", "2c", 0, 0.5, 0.25], ["Si", "2d", 0, 0.5, 0.75], ["Te", "8g", 0.2151, 0.2581, 0.6214]], "relaxed_in": "r²SCAN+rVV10", "starting_structure": "a calculated one from the Open Quantum Materials Database"}, "ground_state": {"method": "r²SCAN+rVV10", "program": "dft", "energy_above_hull_meV_per_atom": 12, "magnetic_order": "none"}, "notes_on_the_results": {"notes": ["The numbers that follow are only as calculated, and are too unsure to count as results. The response to a field didn't converge with the k-points of our usual mesh, and no finer one was run.", "Electronic permittivity ε∞, with the ions held: 8.01 in the plane of a and b and 8.12 along c, with a mean of 8.05. Well below the gap and above the vibrations, the mean gives a refractive index of 2.837, and the birefringence is 0.019, with the higher index for a field along c.", "Born charges in e, as means over directions: Ag +1.01, Cu +0.86, Cd +2.41 (principal values +1.76, +2.73 and +2.73), Si +2.22, Te −1.62 (principal values −2.33, −1.47 and −1.07).", "Where the gap without exact exchange is narrow or closed, as it is here, HSE06's electronic permittivity can be far off."]}, "run_times": {"this_property": ["HSE06 single point (8 atoms, 32 k-points): 24 s on 16 vCPUs (AMD EPYC).", "HSE06 DFPT permittivity and Born charges with their ground state (8 atoms, 32 k-points): 14 min on 16 vCPUs (AMD EPYC).", "r²SCAN DFPT permittivity and Born charges with their ground state (8 atoms, 32 k-points): 3.1 min on 4 vCPUs (AMD EPYC).", "r²SCAN DFPT permittivity and Born charges with their ground state (8 atoms, 200 k-points, further k-points of its own for the field's response): 80 s on 16 vCPUs (AMD EPYC).", "Together these used 4.4 vCPU-hours."]}}